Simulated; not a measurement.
{"formula": "Zn2MnSiO4(OH)2", "space_group": "P2_1/c", "property": "magnetic ordering temperature, exchange couplings and magnons", "method": {"name": "r²SCAN+U (U = 1.7 eV on Mn) fit to collinear orders' energies, with a classical Monte Carlo", "program": "The DFT code and UppASD 6.0.2", "known_error": "On oxides and fluorides with a U it was mostly too low, and came within a quarter of the measured ordering temperature for 7 of 9 in our first test but only 1 of 11 in a second, where it gave 0.1 to 2 times the measured one, and it was far too high for a ferromagnetic iodide."}, "notes": ["These values belong to the calculated collinear order, which may well not be the real one, and another order would have others.", "The couplings are from the energies of collinear orders, with the relaxed crystal held. 16 runs were made, in cells of up to 96 atoms. The k-meshes have 12 to 24 points.", "The Curie–Weiss temperature is much rougher than an ordering temperature, and can have the wrong sign where couplings compete.", "A coupling's neighbours are the number of such pairs that an atom of its first site has, on average.", "With the same couplings, quantum spins S would have mean-field and Curie–Weiss temperatures (S + 1)/S times as large as these classical ones.", "With a U the couplings and magnons may still be too strong. Classical spins order too low, which can hide that in the temperature.", "The remaining notes are on the crystal's structure and ground state.", "In our tests on oxides of divalent Mn or Ni, the gap in r²SCAN with a U was mostly too narrow, by up to 1.8 eV.", "r²SCAN+U can choose the wrong magnetic order, or give one to a crystal that really has none."], "caution": "Some of these results are doubtful; see the notes after them.", "structure": {"cell": {"a": 11.755, "b": 5.297, "c": 8.177, "beta": 95.6}, "sites": [["Zn", "4e", 0.0801, 0.0649, 0.271], ["Zn", "4e", 0.2498, 0.0609, 0.6062], ["Mn", "4e", 0.4522, 0.7427, 0.3928], ["H", "4e", 0.3632, 0.2798, 0.9075], ["H", "4e", 0.3662, -0.0204, 0.1449], ["Si", "4e", 0.1704, 0.565, 0.4307], ["O", "4e", 0.0646, 0.0744, 0.8203], ["O", "4e", 0.139, 0.6391, 0.96], ["O", "4e", 0.1932, 0.0801, 0.1075], ["O", "4e", 0.2842, 0.5381, 0.3323], ["O", "4e", 0.3843, 0.0901, 0.4885], ["O", "4e", 0.4432, 0.5873, 0.6504]], "relaxed_in": "r²SCAN+U (U = 1.7 eV on Mn)", "starting_structure": "a measured one from the Crystallography Open Database"}, "values": {"neel_temperature_K": 24, "mean_field_temperature_K": 58, "curie_weiss_temperature_K": -61, "model_keeps_the_order": true, "magnon_bandwidth_meV": 6.7, "fastest_magnon_speed_km_per_s": 2.7, "mean_spins_with_what_they_induce_μB": {"Mn": 5.0}, "chief_couplings": [{"pair": "Mn–Mn", "distance_Å": 3.25, "neighbours": 1, "spins": "parallel", "J_meV": -1.14}, {"pair": "Mn–Mn", "distance_Å": 3.37, "neighbours": 1, "spins": "parallel", "J_meV": 0.71}, {"pair": "Mn–Mn", "distance_Å": 3.77, "neighbours": 2, "spins": "opposed", "J_meV": -3.83}, {"pair": "Mn–Mn", "distance_Å": 4.09, "neighbours": 2, "spins": "opposed", "J_meV": -3.81}, {"pair": "Mn–Mn", "distance_Å": 5.3, "neighbours": 2, "spins": "parallel", "J_meV": 0.0}, {"pair": "Mn–Mn", "distance_Å": 6.41, "neighbours": 2, "spins": "opposed", "J_meV": -0.02}, {"pair": "Mn–Mn", "distance_Å": 6.63, "neighbours": 2, "spins": "opposed", "J_meV": -0.05}]}, "ground_state": {"method": "r²SCAN+U", "program": "dft", "energy_above_hull_meV_per_atom": 0, "magnetic_order": "antiferromagnetic"}, "notes_on_the_results": {"notes": ["They are fitted to E = −Σ J e·e over pairs of unit vectors, so a positive J favours parallel spins. There are 8 couplings, out to 11.0 Å, which take in those of longer bonds. Of the couplings, 1 is too small to tell from none, and taken as none. The fit has no separate term for 3 bonds within that reach, the shortest at 6.75 Å, so their couplings are either missing or taken in by others. The fit misses the energies by 0.00 meV per spin, where those energies span 15 meV per spin.", "All of one atom's couplings add up to: Mn +15.0 meV. In such a sum each counts as positive where it favours this order. In the model, parallel spins lie 15 meV per spin above this order, with the structure held.", "In the model this order is stable against every small turn, so no spiral, canting or other order lies lower.", "In one direction its order has next to no stiffness, since its layers or chains are hardly coupled or since couplings cancel, and a lone layer or chain of such spins never quite orders. So the Monte Carlo's figure is only an estimate: the temperature at which the order spreads across the finite sample that was simulated, or across one of its layers. Whether and where the real crystal orders would depend on its anisotropy and on quantum fluctuations, which are left out.", "The magnons are from linear spin-wave theory without anisotropy. The long waves' speed in the slowest direction couldn't be settled."]}, "run_times": {"this_property": ["r²SCAN+U single point, 16 runs (spin-polarised): from 14 s (48 atoms, 24 k-points) to 46 s (96 atoms, 16 k-points) on 16 vCPUs (AMD EPYC), summing to 7.4 min.", "UppASD, classical Heisenberg Monte Carlo temperature scan with the model's ground state and spin waves (4 spins and 24 couplings per cell, supercells of some thousands of spins): 52 s on 16 vCPUs (AMD EPYC).", "Together these used 2.2 vCPU-hours."]}}